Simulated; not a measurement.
{"formula": "KNp2Se6", "space_group": "Immm", "property": "relaxed structure and formation energy", "method": {"name": "r²SCAN+rVV10", "program": "dft", "known_error": "On compounds of Pa to Cm in our tests, with or without rVV10, it missed over 50 measured formation enthalpies by 0.07 to 0.08 eV per atom and 147 volumes by 2.2% on average."}, "notes": ["A learned potential took the relaxation's first steps, and DFT finished it. No distortion of lower symmetry was looked for, except any that an order of spins or orbitals brings, so the crystal may be unstable against one.", "The values with spin–orbit coupling rest on a further run, with no atom moved and the spins started along c. All the others leave it out. With Pa to Cm we haven't tested the coupling's effect on the formation energy against measurement, and it can differ much between functionals and between programs.", "The hull is built from a list of measured and predicted phases of these elements, in the same method. Most of those were relaxed by a learned potential and then loosely by DFT, which in a few left the potential's cell as it was.", "In our tests the cohesive energies of Th to Cm missed by up to 1 eV per atom.", "The states at the Fermi level are averaged over about 0.1 eV.", "A label such as Se1 counts that element's sites, in the structure's order.", "The formation energy is relative to bcc K, α-Np and trigonal Se.", "A partly filled 5f shell has several states in r²SCAN, and a calculation can end in one that is up to 0.1 eV per atom above the lowest, with another gap and another ranking of the magnetic orders.", "The moments on neptunium are the spins alone, without the orbital moment, which opposes the spin and is usually as large or larger. The real moments on neptunium, and their order, may be quite different, or they may vanish.", "Neptunium has no stable isotope, so this crystal is radioactive.", "r²SCAN puts the filled 5f levels of neptunium too high and the empty ones too low, which can close a gap, and then makes its magnetic order unreliable.", "r²SCAN+rVV10 can give a metal moments that are too large, or that the real one lacks, and can choose the wrong order."], "caution": "Some of these results are doubtful; see the notes after them.", "values": {"formation_energy_eV_per_atom": -1.401, "energy_above_hull_meV_per_atom": 0, "cohesive_energy_eV_per_atom": 4.4, "band_gap_eV": 0.0, "states_at_fermi_level_per_eV_per_atom": 0.4, "unenhanced_sommerfeld_coefficient_mJ_per_K2_per_mol_of_atoms": 0.94, "density_g_per_cm3": 6.54, "volume_Å3_per_atom": 27.85, "magnetic_order": "ferromagnetic", "kind_of_order_is_decided_in_this_method": false, "net_moment_μB_per_formula_unit": 7.0, "formation_energy_with_spin_orbit_eV_per_atom": -1.373, "band_gap_with_spin_orbit_eV": 0.0, "states_at_fermi_level_with_spin_orbit_per_eV_per_atom": 0.47, "dimensions_of_bonding": 3, "is_polar": false, "nearest_neighbours_Å": {"Se–Se": 2.37, "Np–Se": 2.9, "K–Se": 3.4}, "neighbours": {"K": "8 Se at 3.40 Å [distorted KSe₈ cube]", "Np": "8 Se (2 at 2.90, 2 at 2.95 and 4 at 2.98 Å)", "Se1": "4 Np (2 at 2.90 and 2 at 2.95 Å)", "Se2": "1 Se at 2.37 Å, 2 Np at 2.98 Å and 2 K at 3.40 Å"}, "lowest_mixture_of_other_formulas": [{"formula": "Np2Se5", "space_group": "P4_2/nmc", "share_of_atoms": 0.648, "formation_energy_eV_per_atom": -1.431, "structure_is_from": "the Materials Project"}, {"formula": "K2NpSe3", "space_group": "C2/m", "share_of_atoms": 0.222, "formation_energy_eV_per_atom": -1.635, "structure_is_from": "Alexandria"}, {"formula": "K2Se5", "space_group": "C2/m", "share_of_atoms": 0.13, "formation_energy_eV_per_atom": -0.697, "structure_is_from": "Alexandria"}], "energy_above_that_mixture_meV_per_atom": -20}, "measured": ["Measured at an unlisted temperature: a = 4.038 Å, b = 5.525 Å and c = 21.558 Å (Bugaris et al., Inorganic Chemistry, 2010; COD 4316565). The relaxed volume is 4.2% larger. In the measured cell, the relaxed fractional coordinates put every atom within 0.22 Å of its measured place.", "Measured: volume 26.72 Å³/atom (296 K, diffraction)."], "structure": {"cell": {"a": 4.155, "b": 5.699, "c": 21.172}, "sites": [["K", "2a", 0, 0, 0], ["Np", "4j", 0.5, 0, 0.3162], ["Se", "4i", 0, 0, 0.2205], ["Se", "8l", 0, 0.2081, 0.4]], "relaxed_in": "r²SCAN+rVV10", "before_relaxation": {"source": "a measured one from the Crystallography Open Database", "space_group": "Immm", "cell": {"a": 4.038, "b": 5.525, "c": 21.558}, "sites": [["K", "2a", 0, 0, 0], ["Np", "4j", 0.5, 0, 0.3208], ["Se", "4i", 0, 0, 0.2264], ["Se", "8l", 0, 0.2427, 0.3951]]}}, "notes_on_the_results": {"notes": ["Through its 8 Se, Np shares faces with 2 Np, edges with 4 Np, and corners with 2 Np. That count leaves out K.", "Another structure of this formula, one from our own calculations in space group Immm too, with much the same sites but 3% smaller in volume, lies 20 meV per atom above the crystal.", "The relaxed crystal is itself among the listed phases, one from the Materials Project, and the Materials Project or the COD lists a sample in its space group.", "The magnetic order is undecided, since an order that lay near or below parallel spins in rougher runs has no final run on this structure.", "A distortion to a lower symmetry shifts atoms by up to 0.03 Å, which is averaged out in the structure that is given."]}, "run_times": {"relaxation_and_ground_state": ["r²SCAN+rVV10 single point (9 atoms, 40 k-points, spin-polarised): 60 s on 4 vCPUs (AMD EPYC).", "r²SCAN+rVV10 single point, 19 runs (spin-polarised): from 22 s (9 atoms, 200 k-points, light settings) to 4.2 min (18 atoms, 192 k-points) on 16 vCPUs, summing to 25 min.", "r²SCAN+rVV10 relaxation, 3 runs (spin-polarised, 8 steps): from 2.8 min (9 atoms, 160 k-points) to 18 min (18 atoms, 192 k-points) on 16 vCPUs (AMD EPYC), summing to 29 min.", "r²SCAN+rVV10 single point with band energies, 2 runs (9 atoms, 405 k-points, spin-polarised): 2.2 min (bands at 264 k-points) and 2.4 min (bands at 20 k-points) on 16 vCPUs (AMD EPYC).", "r²SCAN+rVV10 single point with density of states (9 atoms, 100 k-points, 800-point k-mesh for the density of states, spin-polarised): 87 s on 16 vCPUs (AMD EPYC).", "r²SCAN+rVV10+SOC single point with density of states (9 atoms, 100 k-points, 800-point k-mesh for the density of states): 7.5 min on 16 vCPUs (AMD EPYC).", "Together these used 18 vCPU-hours."]}}